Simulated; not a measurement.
{"formula": "CuGaGeTe4", "space_group": "I-4", "property": "Pockels effect", "method": {"name": "r²SCAN perturbation theory for χ⁽²⁾, the Raman tensors and the Born charges, and r²SCAN+rVV10 finite displacements for the vibrations at Γ, in a clamped cell at 0 K and at low optical frequency", "program": "The DFT code, with our own scripts for combining those by Veithen, Gonze and Ghosez's formula", "known_error": "In our tests on three crystals whose gaps in r²SCAN are under 1.5 eV, CdSe's r was 0.9 times the measured one, GaAs's 1.4 times, and CuCl's had the wrong sign."}, "notes": ["r is in Voigt's notation, with x, y and z along a, b and c. Symmetry gives the entries that aren't listed, and all change sign in the inverted crystal.", "Each largest value is over all polarisations of the light and directions of the field. The field's sense, which isn't given, is the one that makes r positive, and its parts' signs follow that.", "A field E changes the refractive index n by −n³rE/2.", "Copper's filled 3d levels lie too high in r²SCAN, which often makes the gap far too narrow, so the electrons' response may be several times too large.", "If spin–orbit coupling, which this response leaves out, makes the real gap narrower than r²SCAN's is without it, the electrons' response is probably larger, and if it closes or inverts the gap these values don't hold.", "The remaining notes are on the crystal's structure and ground state.", "r²SCAN+rVV10 puts Cu's and Ag's filled d levels too high, so such a compound's gap is typically 0.6 to 1.1 eV too narrow, and can close.", "With spin–orbit coupling a gap in r²SCAN+rVV10 is usually too narrow, so it needn't be nearer the real one than the gap without."], "structure": {"cell": {"a": 5.891, "c": 11.668}, "sites": [["Cu", "2a", 0, 0, 0], ["Ga", "2c", 0, 0.5, 0.25], ["Ge", "2b", 0, 0, 0.5], ["Te", "8g", 0.2271, 0.2667, 0.868]], "relaxed_in": "r²SCAN+rVV10", "starting_structure": "a calculated one, made by putting other elements into a structure from the Materials Project or the Crystallography Open Database and relaxing it with the learned potential PET-OMat"}, "values": {"largest_r_pm_per_V": 9.85, "largest_n3r_pm_per_V": 461, "largest_n3r_over_the_permittivity_along_the_field_pm_per_V": 30.9, "of_the_largest_r": {"light_polarised": "at θ = 53° from z and φ = 36° from x", "field": "at θ = 59° from z and φ = 30° from x", "electrons_part_pm_per_V": 9.02, "ions_part_pm_per_V": 0.82, "clamped_permittivity_along_the_field": 14.9, "vibrations_that_give_most": [{"frequency_cm-1": 78, "part_pm_per_V": 0.39, "kinetic_energy": "69% on Te and 13% on Ge"}, {"frequency_cm-1": 59, "part_pm_per_V": 0.35, "kinetic_energy": "72% on Te and 14% on Cu"}, {"frequency_cm-1": 162, "part_pm_per_V": 0.22, "kinetic_energy": "64% on Cu and 35% on Te"}]}, "r_pm_per_V": {"r41": 7.98, "r63": 7.7, "r51": 3.54, "r13": 2.43}, "electrons_parts_pm_per_V": {"r41": 7.54, "r63": 7.42, "r51": 2.35, "r13": 2.31}, "ions_parts_pm_per_V": {"r41": 0.43, "r63": 0.27, "r51": 1.19, "r13": 0.11}, "refractive_indices_for_light_polarised": {"across c": 3.614, "along c": 3.585}}, "ground_state": {"method": "r²SCAN+rVV10", "program": "dft", "energy_above_hull_meV_per_atom": 0, "magnetic_order": "none"}, "notes_on_the_results": {"notes": ["The electrons' response keeps r²SCAN's own gap, which is about 0.4 eV on its k-mesh, though a mesh can miss the band edges. The cell is clamped, as above its acoustic resonances, so the part that a piezoelectric strain adds is left out.", "The product n³r is largest for about the same light and field as r.", "The ratio of n³r to the clamped permittivity along the field is largest for about the same light and field as r."]}, "run_times": {"this_property": ["r²SCAN DFPT Raman tensors and χ⁽²⁾ with their ground state (7 atoms, 4×4×4 k-mesh, 12×12×12 k-mesh for the density and further k-points of its own for the field's response): 10 min on 16 vCPUs (AMD EPYC).", "r²SCAN+rVV10 finite-difference Γ-point phonons with their ground state (7 atoms, 200 k-points): 97 s on 16 vCPUs (AMD EPYC).", "r²SCAN DFPT permittivity and Born charges with their ground state (7 atoms, 200 k-points, 600-point k-mesh for the density and further k-points of its own for the field's response): 9.3 min on 4 vCPUs (Intel Xeon 6975P-C).", "Together these used 3.8 vCPU-hours."]}}